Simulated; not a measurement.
{"formula": "SmErNCl3", "space_group": "C2/m", "property": "effective masses", "method": {"name": "r²SCAN+rVV10 without spin–orbit coupling or phonons, as the bare bands' conductivity masses, averaged over each edge's carriers at 300 K", "program": "Our DFT code and BoltzTraP2 26.3.1", "known_error": "We have no test with 4f electrons in the core, and in our tests against HSE06 with spin–orbit coupling, r²SCAN's mean masses were 8% off for the electrons of 12 semiconductors and 13% off for the holes of nine, which were mostly too light."}, "notes": ["A carrier's mass is the harmonic mean over directions.", "The distance to the next band is the least at one k-point, among the states within 0.1 eV of the edge.", "Real 4f levels, which are left out, can lie within the gap, and then take the place of a band edge.", "Values are capped at 50 mₑ. A heavier mass is only rough, and the interpolation's noise can make it far too light.", "Coordinates of k are in the reciprocal axes of the conventional cell.", "The remaining notes are on the crystal's structure and ground state.", "Sm and Er are calculated as trivalent, with their 4f electrons held in the core, so those moments and levels are left out. Their PAW files are pslibrary's, regenerated with an added f projector that was set by agreement with VASP.", "Sm's empty 4f level may really lie below the conduction band, and narrow the gap.", "The gap in r²SCAN+rVV10 is usually too narrow, unless a real 4f level lies inside it."], "caution": "The crystal's structure or ground state is in some doubt; see the notes after the results.", "values": {"electron_mass_mₑ": 1.6, "electron_masses_by_direction_mₑ": {"along b": 1.1, "at 10° from a": 1.3, "at 10° from the normal to the ab plane": 4.1}, "electron_density_of_states_mass_mₑ": 1.6, "effective_density_of_conduction_states_at_300_K_per_cm3": 4.9e+19, "conduction_bottom_at": "zone-boundary point k = (1, 0, 0)", "distance_to_the_next_conduction_band_eV": 1.42, "hole_mass_mₑ": 2.3, "hole_masses_by_direction_mₑ": {"along b": 0.75, "along c": "over 50", "normal to the bc plane": "over 50"}, "hole_density_of_states_mass_mₑ": 7.5, "effective_density_of_valence_states_at_300_K_per_cm3": 5.1e+20, "valence_top_at": "zone-boundary point k = (0.5, 0.5, 0)", "distance_to_the_next_valence_band_eV": 0.56}, "structure": {"cell": {"a": 15.351, "b": 3.855, "c": 10.396, "beta": 118.3}, "sites": [["Sm", "4i", 0.1362, 0, 0.2939], ["Er", "4i", 0.411, 0, 0.0472], ["N", "4i", 0.4267, 0, 0.8469], ["Cl", "4i", 0.0591, 0, 0.7517], ["Cl", "4i", 0.2255, 0, 0.1095], ["Cl", "4i", 0.3419, 0, 0.483]], "relaxed_in": "r²SCAN+rVV10", "starting_structure": "a calculated one from the Open Quantum Materials Database"}, "ground_state": {"method": "r²SCAN+rVV10", "program": "our DFT code", "energy_above_hull_meV_per_atom": 23, "magnetic_order_without_4f_moments": "none"}, "notes_on_the_results": {"notes": ["Holes, whose edge lies at the zone-boundary point k = (0.5, 0.5, 0): 0.75 mₑ along b, 690 along c and 4700 normal to the bc plane, with a harmonic mean of 2.26. Their density-of-states mass, with all bands and valleys, is 7.50 mₑ. At the edge's own wavevector, the next band lies 0.72 eV lower. Among the states within 0.1 eV of the edge, that vertical distance falls to about 0.56 eV.", "The remaining notes are on the crystal's structure and ground state.", "The crystal's strongest bonds, judged by their lengths, formed layers before its relaxation, and now form a three-dimensional network."]}, "run_times": {"this_property": ["Our DFT code, r²SCAN+rVV10 single point with band energies, 5 runs (12 atoms, 36 k-points): from 9 s (bands at 64 k-points) to 24 s (bands at 320 k-points) on 16 vCPUs (Intel Xeon), summing to 77 s.", "BoltzTraP2, band interpolation and Boltzmann transport (12 atoms, 2 bands, 568 irreducible k-points): 4 s on 4 vCPUs (Intel Xeon).", "Together these used 21 vCPU-minutes."]}}